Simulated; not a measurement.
{"formula": "CsTlZnF4", "space_group": "P2_1/m", "property": "effective masses", "method": {"name": "r²SCAN without spin–orbit coupling or phonons, as the bare bands' conductivity masses, averaged over each edge's carriers at 300 K", "program": "The DFT code and BoltzTraP2 26.3.1"}, "notes": ["A carrier's mass is the harmonic mean over directions.", "The distance to the next band is the least at one k-point, among the states within 0.1 eV of the edge.", "Spin–orbit coupling on its heavy atoms can change the masses markedly.", "Values are capped at 50 mₑ. A heavier mass is only rough, and the interpolation's noise can make it far too light.", "Coordinates of k are in the reciprocal axes of the conventional cell.", "The remaining notes are on the crystal's structure and ground state.", "Without spin–orbit coupling, the gap in r²SCAN of a halide of Tl or Pb is typically about 10% too narrow.", "With spin–orbit coupling a gap in r²SCAN is usually too narrow, so it needn't be nearer the real one than the gap without."], "caution": "Some of these results are doubtful; see the notes after them.", "values": {"electron_mass_mₑ": 0.72, "electron_masses_by_direction_mₑ": {"along b": 0.45, "at 2° from a": 0.54, "at 2° from the normal to the ab plane": 8.7}, "electron_density_of_states_mass_mₑ": 1.8, "effective_density_of_conduction_states_at_300_K_per_cm3": 5.9e+19, "conduction_bottom_at": "near k = (0.5, 0.3, 0)", "distance_to_the_next_conduction_band_eV": 0.52, "hole_mass_mₑ": 4.9, "hole_masses_by_direction_mₑ": {"along a": 2.3, "along b": 6.1, "normal to the ab plane": "over 50"}, "hole_density_of_states_mass_mₑ": 9.6, "effective_density_of_valence_states_at_300_K_per_cm3": 7.5e+20, "valence_top_at": "near k = (0.5, 0.2, −0.5)", "distance_to_the_next_valence_band_eV": 0.05}, "structure": {"cell": {"a": 5.637, "b": 6.234, "c": 8.197, "beta": 103.51}, "sites": [["Cs", "2e", 0.193, 0.25, 0.1069], ["Tl", "2e", 0.8243, 0.25, 0.4788], ["Zn", "2e", 0.4163, 0.25, 0.7252], ["F", "2e", 0.3618, 0.25, 0.4833], ["F", "2e", 0.757, 0.25, 0.8123], ["F", "4f", 0.2749, -0.0041, 0.7862]], "relaxed_in": "r²SCAN", "starting_structure": "a calculated one from the Alexandria database"}, "ground_state": {"method": "r²SCAN", "program": "dft", "energy_above_hull_meV_per_atom": 65, "magnetic_order": "none"}, "notes_on_the_results": {"notes": ["Holes, whose edge lies at a point near k = (0.5, 0.2, −0.5): 2.30 mₑ along a, 6.10 along b and 72 normal to the ab plane, with a harmonic mean of 4.89. Their density-of-states mass, with all bands and valleys, is 9.62 mₑ. At the edge's own wavevector, the next band lies 0.30 eV lower. Among the states within 0.1 eV of the edge, that vertical distance falls to about 0.05 eV.", "HSE06 puts the valence top at zone-boundary point k = (0.5, 0, −0.5), so the holes' masses may differ from these."], "on_the_method": {"known_error": "We have no test on bands as narrow as its holes', whose masses depend strongly on the functional, and whose real carriers often hop as small polarons."}}, "run_times": {"this_property": ["r²SCAN single point with band energies, 6 runs (14 atoms, 36 k-points): from 9 s (bands at 131 k-points) to 42 s (bands at 320 k-points) on 16 vCPUs, summing to 2.0 min.", "r²SCAN single point with band energies (14 atoms, 36 k-points, bands at 2 k-points): 10 s on 4 vCPUs (Intel Xeon).", "BoltzTraP2, band interpolation and Boltzmann transport (14 atoms, 4 bands, 692 irreducible k-points): 25 s on 4 vCPUs (Intel Xeon).", "Together these used 35 vCPU-minutes."]}}